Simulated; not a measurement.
{"formula": "KHoS2", "space_group": "R-3m", "property": "Seebeck coefficient against doping and temperature", "of": {"carriers": "electrons"}, "method": {"name": "Boltzmann equation at a constant relaxation time, on r²SCAN's bands with spin–orbit coupling and without rVV10", "program": "VASP 6.6.1 and BoltzTraP2 26.3.1", "known_error": "In our only tests with gaps over 1 eV in r²SCAN, on three oxides and TiCoSb, whose gaps reach 2.2 eV, it fell short of all 14 measured coefficients, typically by a third."}, "notes": ["The bands are VASP's, with its own PAW files, since our DFT code can't give spin–orbit coupling with the PAW files that we made to hold 4f in the core. So their gap without the coupling can differ from the ground state's.", "BoltzTraP2 interpolated the bands from 231 k-points that symmetry leaves distinct, and misses further points near the edges by about 1 meV.", "Each mass is that of one parabolic band with as many electrons and the same conductivity or Seebeck coefficient.", "The values without an axis are for grains of all orientations side by side.", "While one sign of carrier conducts, the coefficient depends on how the relaxation time changes with energy, and not on its length. The second set of values has scattering in proportion to the density of states, which in doped crystals missed measurements by more, nearly always falling short, and sometimes had the wrong sign.", "The highest power factor is sought among the dopings of 10¹⁷ to 10²¹ per cm³ that give the coefficient the carriers' own sign, and leave the Fermi level within 0.5 eV of the gap.", "Doping only moves the Fermi level in the static crystal's bands, which is crude at 10²¹ per cm³. Phonon drag and polarons are left out, and whether the crystal can be so doped or so heated isn't calculated.", "The remaining notes are on the crystal's structure and ground state.", "Ho is calculated as trivalent, with its 4f electrons held in the core, so their moment and levels are left out. Its PAW file is pslibrary's, regenerated with an added f projector that was set by agreement with VASP.", "The gap in r²SCAN+rVV10 is usually too narrow, but the 4f levels that are left out, above all Pr's and Tb's, can really lie inside a wide gap, and make the real one narrower still."], "caution": "The crystal's structure or ground state is in some doubt; see the notes after the results.", "structure": {"cell": {"a": 3.996, "c": 21.785}, "sites": [["K", "3a", 0, 0, 0], ["Ho", "3b", 0, 0, 0.5], ["S", "6c", 0, 0, 0.2344]], "relaxed_in": "r²SCAN+rVV10", "starting_structure": "a measured one from the Crystallography Open Database"}, "values": {"net_doping_per_cm3": [1e+18, 1e+19, 1e+20, 1e+21], "seebeck_coefficient_microvolt_per_K": {"300 K": [-535, -338, -156, -43], "600 K": [-626, -428, -236, -84], "900 K": [-681, -483, -288, -119]}, "seebeck_coefficient_with_scattering_by_density_of_states_microvolt_per_K": {"300 K": [-484, -289, -117, -23], "600 K": [-575, -378, -189, -48], "900 K": [-627, -429, -236, -74]}, "seebeck_coefficient_by_axis_microvolt_per_K": {"a": {"300 K": [-536, -339, -156, -44], "600 K": [-628, -430, -238, -87], "900 K": [-684, -486, -292, -124]}, "c": {"300 K": [-533, -336, -153, -39], "600 K": [-621, -423, -230, -72], "900 K": [-669, -471, -275, -97]}}, "conductivity_over_relaxation_time_1e18_per_ohm_m_s": {"300 K": [0.052, 0.51, 5.1, 46], "600 K": [0.05, 0.5, 4.9, 45], "900 K": [0.048, 0.48, 4.7, 44]}, "conductivity_over_relaxation_time_by_axis_1e18_per_ohm_m_s": {"a": {"300 K": [0.058, 0.58, 5.7, 53], "600 K": [0.056, 0.56, 5.6, 53], "900 K": [0.055, 0.55, 5.4, 52]}, "c": {"300 K": [0.039, 0.39, 3.8, 32], "600 K": [0.036, 0.36, 3.6, 30], "900 K": [0.034, 0.34, 3.3, 28]}}, "fermi_level_above_the_conduction_band_bottom_eV": {"300 K": [-0.1, -0.04, 0.04, 0.25], "600 K": [-0.25, -0.13, 0.0, 0.23], "900 K": [-0.42, -0.24, -0.05, 0.22]}, "conductivity_mass_in_electron_masses": {"300 K": [0.55, 0.55, 0.56, 0.61], "600 K": [0.57, 0.57, 0.57, 0.62], "900 K": [0.59, 0.59, 0.6, 0.64]}, "seebeck_mass_in_electron_masses": {"300 K": [1.4, 1.4, 1.4, 1.4], "600 K": [1.4, 1.4, 1.4, 1.5], "900 K": [1.4, 1.4, 1.4, 1.5]}, "highest_power_factor_over_relaxation_time_1e10_W_per_m_K2_s": {"300 K": 12, "600 K": 34, "900 K": 62}, "doping_at_that_power_factor_per_cm3": {"300 K": 1e+20, "600 K": 4e+20, "900 K": 8e+20}, "seebeck_coefficient_at_that_power_factor_microvolt_per_K": {"300 K": -130, "600 K": -135, "900 K": -135}, "gap_of_these_bands_eV": 2.64}, "ground_state": {"method": "r²SCAN+rVV10", "program": "our DFT code", "energy_above_hull_meV_per_atom": 0, "magnetic_order_without_4f_moments": "none"}, "notes_on_the_results": {"notes": ["The bands have a gap of 2.64 eV, against a gap of 2.70 eV without spin–orbit coupling. The 4f electrons of Ho are held in the core. That leaves out their moments, which would scatter the carriers, and their levels, which may lie in the gap and trap them.", "Within 0.3 eV of their bottom, the conduction bands have minima at the zone-boundary point k = (0, 0.5, 1) (3 valleys). Here k is in the reciprocal axes of the conventional cell. Valleys with a barrier of under 15 meV between them count as one.", "The remaining notes are on the crystal's structure and ground state.", "Learned potentials relaxed some other structures of this formula and put them higher, and DFT didn't calculate them, so one may still be lower."]}, "run_times": {"this_property": ["VASP, r²SCAN single point, 2 runs (4 atoms): 9 s (49 k-points, light settings) and 48 s (242 k-points) on 4 vCPUs (AMD EPYC).", "VASP, r²SCAN single point with band energies (4 atoms, 108 k-points, bands at 136 k-points): 93 s on 4 vCPUs (AMD EPYC).", "VASP, r²SCAN+SOC single point with band energies, 3 runs (4 atoms, 108 k-points): from 5.3 min (bands at 50 k-points) to 12 min (bands at 133 k-points) on 4 vCPUs, summing to 25 min.", "BoltzTraP2, band interpolation and Boltzmann transport (4 atoms, 4 bands, 231 irreducible k-points): 5 s on 4 vCPUs (AMD EPYC).", "BoltzTraP2, band interpolation and search for valleys (4 atoms, 4 bands, 231 irreducible k-points): 3 s on 4 vCPUs (AMD EPYC).", "Together these used 1.9 vCPU-hours."]}}